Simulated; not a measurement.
{"formula": "Ag2SeS3", "space_group": "Cc", "property": "band gap under pressure", "method": {"name": "r²SCAN, from cells of slightly less and more volume with the shape and atoms relaxed, at 0 K", "program": "dft", "known_error": "In our tests of r²SCAN on nine mostly stiff crystals without moments, the gap's dE/d ln V was on average 1.0 eV from the measured one and its dE/dP 7 meV per GPa, though a soft crystal's error per GPa can be many times that."}, "notes": ["The remaining notes are on the crystal's structure and ground state.", "r²SCAN puts Cu's and Ag's filled d levels too high, so such a compound's gap is typically 0.6 to 1.1 eV too narrow, and can close."], "caution": "Some of these results are doubtful; see the notes after them.", "structure": {"cell": {"a": 6.632, "b": 11.277, "c": 7.858, "beta": 113.17}, "sites": [["Ag", "4a", 0, 0.0313, 0], ["Ag", "4a", 0.0461, 0.3007, 0.5504], ["Se", "4a", 0.0262, 0.36, 0.0594], ["S", "4a", 0.3929, 0.3785, 0.1849], ["S", "4a", 0.4215, 0.0173, 0.1646], ["S", "4a", 0.4692, 0.2845, 0.7267]], "relaxed_in": "r²SCAN", "starting_structure": "a calculated one from the Alexandria database"}, "values": {"gap_slope_with_pressure_meV_per_GPa": null, "gap_slope_with_log_volume_eV": null, "least_direct_gap_slope_with_log_volume_eV": null, "hydrostatic_bulk_modulus_GPa": 28.6}, "ground_state": {"method": "r²SCAN", "program": "dft", "energy_above_hull_meV_per_atom": 71, "band_gap_eV": 1.53, "magnetic_order": "none"}, "notes_on_the_results": {"notes": ["With 2% less and more volume (steps of 0.02 in ln V), and the shape and atoms relaxed, the pressure changes by +0.59 and −0.55 GPa, which is a bulk modulus of 28.6 GPa. Each 1% of volume changes a by 0.15%, b by 0.17% and c by 0.41%, and the angles too.", "The r²SCAN gap changes by −68 meV when squeezed and by +49 meV when stretched. Those make no single slope. The squeezed side alone gives a dE/d ln V of 3.38 eV and the stretched side 2.44, and neither counts as a result.", "The least direct gap changes by −68 meV when squeezed and by +49 meV when stretched. Those make no single slope. The squeezed side alone gives a dE/d ln V of 3.38 eV and the stretched side 2.44, and neither counts as a result."]}, "run_times": {"this_property": ["r²SCAN relaxation in a fixed cell, 7 runs (12 atoms, 180 k-points): from 23 s (6 steps) to 38 s (7 steps) on 16 vCPUs (AMD EPYC), summing to 3.6 min.", "r²SCAN single point with band energies, 3 runs (12 atoms, 36 k-points, bands at 56 k-points): 22 to 25 s each on 4 vCPUs (AMD EPYC), summing to 71 s.", "Together these used 63 vCPU-minutes."]}}